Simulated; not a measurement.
{"formula": "K2CaCl6", "space_group": "C2/m", "property": "relaxed structure and formation energy", "method": {"name": "r²SCAN+rVV10", "program": "dft"}, "notes": ["A learned potential took the relaxation's first steps, and DFT finished it. No distortion of lower symmetry was looked for, except any that an order of spins or orbitals brings, so the crystal may be unstable against one.", "The hull is built from a list of measured and predicted phases of these elements, in the same method. Most of those were relaxed by a learned potential and then loosely by DFT, which in a few left the potential's cell as it was.", "A label such as Cl1 counts that element's sites, in the structure's order.", "The formation energy is relative to bcc K, fcc Ca and Cl₂ molecules.", "Our list of phases has no other structure of this formula, so none was compared.", "The gap of a halide in r²SCAN+rVV10 is typically 25 to 35% too narrow, by our tests."], "structure": {"cell": {"a": 14.447, "b": 4.283, "c": 9.209, "beta": 115.95}, "sites": [["K", "4i", 0.2075, 0, 0.6845], ["Ca", "2a", 0, 0, 0], ["Cl", "4i", 0.1437, 0, 0.3088], ["Cl", "4i", 0.3863, 0, 0.0415], ["Cl", "4i", 0.4677, 0, 0.3734]], "relaxed_in": "r²SCAN+rVV10", "before_relaxation": {"source": "a calculated one from the Alexandria database", "space_group": "C2/m", "cell": {"a": 15.484, "b": 4.422, "c": 9.657, "beta": 120.83}, "sites": [["K", "4i", 0.2038, 0, 0.6681], ["Ca", "2a", 0, 0, 0], ["Cl", "4i", 0.153, 0, 0.3066], ["Cl", "4i", 0.3988, 0, 0.0453], ["Cl", "4i", 0.4697, 0, 0.3715]]}}, "values": {"formation_energy_eV_per_atom": -1.972, "energy_above_hull_meV_per_atom": 61, "cohesive_energy_eV_per_atom": 3.3, "band_gap_eV": 3.05, "gap_is_direct": false, "least_direct_gap_eV": 3.06, "density_g_per_cm3": 2.15, "volume_Å3_per_atom": 28.46, "magnetic_order": "none", "dimensions_of_bonding": 3, "is_polar": false, "nearest_neighbours_Å": {"Cl–Cl": 2.1, "Ca–Cl": 2.69, "K–Cl": 3.02}, "neighbours": {"K": "6 Cl (2 at 3.02, 2 at 3.17 and 2 at 3.18 Å)", "Ca": "6 Cl (2 at 2.69 and 4 at 2.82 Å) [CaCl₆ octahedron, angles 81 to 99°]", "Cl1": "1 Ca at 2.69 Å and 3 K (2 at 3.02 and 1 at 3.17 Å)", "Cl2": "1 Cl at 2.75 Å, 2 Ca at 2.82 Å and 1 K at 3.17 Å", "Cl3": "2 Cl at 2.10 and 2.75 Å (179° apart) and 2 K at 3.18 Å"}, "lowest_mixture_of_other_formulas": [{"formula": "KCaCl3", "space_group": "Cmcm", "share_of_atoms": 0.556, "formation_energy_eV_per_atom": -2.634, "structure_is_by_analogy": true}, {"formula": "KCl3", "space_group": "Pnma", "share_of_atoms": 0.444, "formation_energy_eV_per_atom": -1.281, "structure_is_from": "our own calculations"}], "energy_above_that_mixture_meV_per_atom": 61}, "notes_on_the_results": {"notes": ["Through its 6 Cl, Ca shares edges with 2 Ca. That count leaves out K.", "No moments survive from a start with parallel spins.", "The band gap is indirect, from Γ to a point near k = (0.29, 0, −0.29). At their nearest, the two edges' k-points lie 0.20 Å⁻¹ apart. The least direct gap lies at Γ. Here k is in the reciprocal axes of the conventional cell."], "on_the_method": {"known_error": "On compounds with a large volume per atom in our tests, it missed measured formation enthalpies by 0.06 eV per atom and volumes by 1.7% on average. Its competing phases and elements may have used any of our builds. Put on one zero, their energies agreed within 0.13 meV per atom in nine of ten, but about one magnetic run in fifty ended in another state."}}, "run_times": {"relaxation_and_ground_state": ["The learned potential PET-MAD, first guess at the structure, which DFT may not use (9 atoms): 14 s on 4 vCPUs (Intel Xeon).", "r²SCAN+rVV10 single point (9 atoms, 48 k-points, spin-polarised): 11 s on 4 vCPUs (Intel Xeon).", "r²SCAN+rVV10 single point (9 atoms, 189 k-points): 7 s on 16 vCPUs (Intel Xeon).", "r²SCAN+rVV10 relaxation, 2 runs (9 atoms, 48 k-points): 4 s (2 steps) and 13 s (9 steps) on 16 vCPUs (Intel Xeon).", "r²SCAN+rVV10 single point with band energies (9 atoms, 48 k-points, bands at 86 k-points): 11 s on 16 vCPUs (Intel Xeon).", "r²SCAN+rVV10 single point with band energies (9 atoms, 48 k-points, bands at 27 k-points): 11 s on 4 vCPUs (Intel Xeon).", "Together these used 12 vCPU-minutes."]}}